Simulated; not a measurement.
{"formula": "Sr6Pd5O15", "space_group": "C2", "property": "point defect", "of": {"defect": "S on O's site", "site": ["O", "2b", 0, 0.3206, 0.5]}, "method": {"name": "r²SCAN supercell at one k-point, searched from several starting structures in PBEsol, corrected for its size, and set against HSE06's band edges", "program": "VASP 6.6.1, with our DFT code for the band edges and the permittivity, and pydefect 0.10.1 for the correction"}, "notes": ["An electron that might trap itself beside it wasn't sought. Only the nearest neighbours are listed, so longer bonds may be left out. In such a compound of Pd, HSE06's gap may be too wide as well as too narrow, and the levels' depths err with it. The edges' error also passes into the formation energies of charged states, and of those with a shallow or localised carrier.", "The remaining notes are on the crystal's structure and ground state.", "In our tests on compounds of Rh, Ir, Pd, Pt or Au with oxygen or a halogen, the gap in r²SCAN was typically 30 to 50% narrower than HSE06's, which may itself be too wide."], "caution": "Some of these results are doubtful; see the notes after them.", "structure": {"cell": {"a": 10.645, "b": 9.627, "c": 7.097, "beta": 98.26}, "sites": [["Sr", "2a", 0, 0, 0], ["Sr", "2b", 0, 0.8209, 0.5], ["Sr", "4c", 0.1719, 0.3314, 0.8392], ["Sr", "4c", 0.1874, 0.4801, 0.3458], ["Pd", "2a", 0, 0.5992, 0], ["Pd", "4c", 0.0963, 0.1616, 0.403], ["Pd", "4c", 0.2065, 0.6687, 0.7898], ["O", "2b", 0, 0.3206, 0.5], ["O", "4c", 0.0328, 0.5903, 0.7254], ["O", "4c", 0.0791, 0.0869, 0.6609], ["O", "4c", 0.1119, 0.2435, 0.1483], ["O", "4c", 0.1395, 0.8477, 0.8505], ["O", "4c", 0.1875, 0.9988, 0.3027], ["O", "4c", 0.1918, 0.5991, 0.0462], ["O", "4c", 0.2275, 0.7345, 0.5205]], "relaxed_in": "r²SCAN", "starting_structure": "a guess, made by putting other elements into another crystal's structure, and relaxing or resizing it with learned potentials"}, "values": {"host_band_gap_eV": 2.55, "stable_charges": [0], "further_charges_may_be_stable": true, "transition_levels": [], "formation_energy_with_fermi_level_at_valence_band_top_eV": {"0": 8.54}, "formation_energy_with_fermi_level_in_mid_gap_eV": 8.54, "growth_for_these_energies": {"chemical_potentials_from_elements_at_0_K_eV": {"S": -7.03, "O": -0.38}, "in_equilibrium_with": ["the phases into which the crystal would decompose, in its place", "solid Sr₂Pd₃O₈ from Alexandria", "solid Sr₇Pd₄O₁₅ (structure by analogy)", "solid Sr₃Pd₂O₆ (structure by analogy)", "solid SrSO₄ from the Materials Project"]}}, "ground_state": {"method": "r²SCAN", "program": "our DFT code", "energy_above_hull_meV_per_atom": 10, "magnetic_order": "none"}, "notes_on_the_results": {"notes": ["Charges from +2 to −2 were calculated, in a supercell of 52 atoms whose images lie 9.5 Å apart. There, at one mean-value k-point, away from Γ, VASP relaxed 17 defect structures with PBEsol, and then, with r²SCAN, the best at each charge that the defect held. A relaxation stops, often at its first step in the second functional, once it is predicted to gain under 4 meV more in the first or 8 meV in the second, and that gain is counted. One that runs out of steps may have up to 50 meV left. The size correction (after Kumagai and Oba) uses a static permittivity of 15 to 20 by axis. Of three sites it is on the one that is lowest at a charge of 0, by 0.22 and 0.38 eV in PBEsol. Its other charges were started only there, and on another site its levels may differ. Of the eight sites that O has, only three were calculated.", "Aligned by the mean electrostatic potential, HSE06's valence-band top lies 0.95 eV below r²SCAN's, and its conduction-band bottom 0.39 eV above r²SCAN's, whose gap is 1.21 eV with the supercell's settings. Unless it is said below, a deep level stays put while those edges move, so its depth changes by that edge's shift.", "At a charge of 0, it has 2 Pd at 2.29 Å, where O had 2 Pd at 2.02 Å, and lies 0.3 Å off the site. At a charge of −1, with one unpaired electron and 62% of the atoms' spin on two Pd and one O, it has 2 Pd at 2.34 Å and 2 O at 2.84 Å, where O had 2 Pd at 2.02 Å, and lies 0.4 Å off the site. At a charge of −2, it has 2 Pd at 2.40 Å, 2 O at 2.81 Å and 2 Sr at 2.83 Å, where O had 2 Pd at 2.02 Å and 2 Sr at 2.86 Å, and lies 0.6 Å off the site. At a charge of +1 the defect has the localised hole. 54% of its orbital is on one Pd, with 25% in all on two O nearby. The Pd's 4 bonds to O, of 2.01 to 2.04 Å, shorten by between 0.01 and 0.06 Å.", "By these energies the crystal can't form from O₂ at 1000 K and 1 bar (−1.10 eV for O), so, of the growths that its competing phases allow, the one that needs the least of that gas is taken, whether or not it is the best. These energies put the crystal 10 meV per atom above its competing phases of other formulas, which is within the functional's error, so it is taken as level with them, which narrows the chemical potentials' range or fixes them.", "The following capture's numbers are only for information, and aren't settled, since the energy of one of its two charges isn't. At a charge of −1 the defect can capture a hole from the valence-band top, which frees 1.80 eV. The atoms then move, by 1.8 amu^½ Å in mass-weighted distance, and give 0.50 eV to phonons, so the emission peaks at 1.30 eV. Of that relaxation, 0.24 eV is the correction for the cell's size, mostly for the ions' polarisation beyond it. The motion and its forces are only those within the cell. By the forces that set off that motion, the phonons' mean energy is 49 meV, and so the Huang–Rhys factor is 10. That makes the band 0.37 eV wide at half its height in the cold, and 0.43 eV at 300 K. The two states' parabolas cross 0.85 eV up, which is the classical barrier to capture without light. Any error in HSE06's gap passes into these energies.", "At a charge of −1, but for the move of the conduction-band bottom to HSE06's, electrons are bound hardly more deeply than in the perfect crystal, if at all, and may lie on the host. So that charge isn't counted. A hole traps itself beside it by 0.52 eV, and in the perfect crystal by 0.47 eV, so the defect hardly binds it, and the energy and levels at a charge of +1 aren't counted. Whether a charge more negative than 0 is stable isn't known, since that turns on an energy that this method can't give.", "These numbers aren't settled, and are only for information. With the Fermi level at the valence-band top, the formation energy came out at 8.02 eV at a charge of +1, 10.33 eV at −1 and 12.60 eV at −2. A localised carrier's energy is from an orbital of the distorted cell without it, and moves with its band edge from r²SCAN to HSE06. Counted from the valence-band top, the runs put the level (+1/0) at 0.52 eV, the level (0/−1) at 1.80 eV and the level (−1/−2) at 2.27 eV.", "The supercell's shape and volume were held, and the strain around this S reaches its images, so the formation energies may be too high or too low."], "on_the_method": {"known_error": "This sort of defect wasn't checked systematically, but donors' levels deeper than 0.1 eV were 0.4 eV from measured ones on average, and anion vacancies' 0.6 eV; formation energies were 0.5 eV off for Schottky and Frenkel pairs, nearly all in halides, and a like calculation of neutral oxygen vacancies was 0.8 eV off."}}, "run_times": {"this_property": ["Our DFT code, r²SCAN single point (26 atoms, 30 k-points): 36 s on 4 vCPUs (Intel Xeon).", "Our DFT code, HSE06 single point with band energies (26 atoms, 50 k-points, bands at 1 k-point): 5.1 min on 16 vCPUs (Intel Xeon).", "Our DFT code, r²SCAN single point with band energies (26 atoms, 54 k-points, bands at 4 k-points): 18 s on 16 vCPUs (Intel Xeon).", "Our DFT code, r²SCAN DFPT Γ-point phonons, permittivity and Born charges with their ground state (26 atoms, 75 k-points, further k-points of its own for the field's response): 4.2 min on 16 vCPUs (Intel Xeon).", "pydefect, finite-size charge corrections, 25 runs: 2 to 4 s each on 4 vCPUs, summing to 73 s.", "Its runs, timed or not, include those on the perfect crystal, and any on an element, but not those behind its hull of competing phases."]}}